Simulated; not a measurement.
{"site": "a vacancy of O", "place": "0.7 Å into the amorphous SiO₂ from interface 1, the Si face, (0001), of 4H-SiC under SiO₂", "stack": "SiO₂ on the polar faces of 4H-SiC (model 3)", "model": "The clean cell has 280 atoms and is 11.1 × 11.1 Å in the plane. It repeats 15 Å of 4H-SiC and 12 Å of amorphous SiO₂, with no vacuum. In the plane the 4H-SiC has r²SCAN's lattice constant (a = 3.078 Å). The film is one small, fully bonded network of about 2.2 g/cm³, which stands in for the glass. Interface 1 has 11 Si–O bonds to the film, with one C adatom on a hollow between three Si (the H3 site). Interface 2 has six C–Si and three C–O bonds to the film. The cell is one of 48 networks that were annealed by switching bonds under a model of springs, with eight H atoms on chosen sorts of site. The learned potential PET-MAD relaxed the lowest, and r²SCAN chose among eight for a low energy, a clean gap, a small field in the channel and a usual density. The cell was aged until 47 anneals and pushes with PET-MAD proposed nothing that r²SCAN put 0.01 eV lower. r²SCAN then relaxed its atoms and its period. A real interface has many local structures, and this is only one.", "method": "Plane-wave PAW DFT in our DFT code, with waves that fade out about a cutoff of 510 eV and end at 561, the one k-point (¼, ¼, ¼) and 0.01 eV of Gaussian smearing. A model of springs sketched routes for this step, with its possible partners and the sides from which they meet. PET-MAD and another learned potential followed those, and proposed 3 routes. The meta-GGA r²SCAN took a single point at each one's top, and relaxed the ends of each, with all atoms free in a fixed lattice. It ran a climbing-image nudged elastic band of five inner images on 1 of them. The screened hybrid HSE06 then relaxed that route's ends and band again. The values in the double range-separated hybrid HISS are single points on HSE06's structures. The values in r²SCAN+rVV10 and the GGA RPBE are single points on r²SCAN's structures. The periodic images of each stage's fitted dipole are removed by this study's own model of layered dielectrics. Every functional's start, top and end were solved with a search for lower electronic states. This is one step at one site of one model, and another mechanism can be lower. The energies have no vibrations, tunnelling or temperature.", "known_errors": "Against 10 measured activation energies of H₂'s reaction with dangling bonds and of the H's loss, with zero-point terms, HSE06 was 0.35 eV off on average (16% of their size). That missed our marks, but beat predicting no change between like cases. The others' mean misses were: HISS 0.36 eV (17%), r²SCAN 0.39 eV (18%). At the Si and Ge of a channel, its barriers counted from H₂ in the gas were on average 0.33 eV too low (21%), and its energies to free an H atom 0.48 eV too high (18%). Some of the measured barriers count from H₂ dissolved in the oxide, which could move that first error by 0.1 eV (6%) either way. Those are all in Si, SiGe, SiC or SiO₂, and no other material's, passivant's or step's energy was checked. In 162 cases drawn at random, a wider search from another seed found a top over 0.1 eV lower in r²SCAN for 11, by up to 1.05 eV (65% of its barrier). In 124 cases, VASP's r²SCAN barrier on the same structures differed by 0.01 eV on average (0.9%). A site alone was relaxed once from the clean stack's structure, with no search for lower forms. ", "notes": ["The path was begun for the named step, so a more direct one between these ends can be much lower.", "In HSE06 and r²SCAN the step between the relaxed ends differs from its name, as Si172–Si198 is parted at both ends."], "conventions": "The reaction energy is the end's less the start's. Each is this route's own local minimum, with the reactants or the products side by side, and their lowest form can lie well under it. Atoms keep their numbers in the clean stack, but for added ones and the site's own H, which follow those, and z runs across the layers. Each near atom is given in one periodic image, so a bond may cross the cell's edge. An IAO charge is an atom's charge in our DFT code's intrinsic atomic orbitals.", "bonds_in_HSE06": {"broken": ["H281–H282"], "formed": ["Si172–H282", "Si198–H281"]}, "barrier_eV": {"HSE06": 1.25, "HISS": 1.27, "r²SCAN": 1.23, "r²SCAN+rVV10": 1.24, "RPBE": 1.43}, "reverse_barrier_eV": {"HSE06": 3.28, "HISS": 3.62, "r²SCAN": 3.21, "r²SCAN+rVV10": 3.17, "RPBE": 2.89}, "reaction_energy_eV": {"HSE06": -2.03, "HISS": -2.35, "r²SCAN": -1.97, "r²SCAN+rVV10": -1.94, "RPBE": -1.46}, "eV over the neutral site alone and H₂ in the gas": {"start": {"HSE06": 0.02, "HISS": 0.0, "r²SCAN": -0.02, "r²SCAN+rVV10": -0.11, "RPBE": 0.12}, "top": {"HSE06": 1.27, "HISS": 1.27, "r²SCAN": 1.21, "r²SCAN+rVV10": 1.13, "RPBE": 1.55}, "end": {"HSE06": -2.01, "HISS": -2.35, "r²SCAN": -2.0, "r²SCAN+rVV10": -2.05, "RPBE": -1.35}}, "agreement_of_the_functionals": {"spread_of_the_barrier": "0.20 eV, or 16% of HSE06's barrier", "all_give_the_reaction_energy_one_sign": true}, "paths": {"HSE06": {"distance_along_it_angstrom": [0.0, 1.13, 2.32, 3.32, 4.07, 4.88, 5.64], "uncorrected_energy_eV": [0.0, 0.04, 0.4, 1.25, -0.62, -1.93, -2.03], "lengths_angstrom": {"Si172–Si198": [2.75, 2.75, 2.89, 3.17, 3.34, 3.68, 3.79], "Si172–H282": [4.23, 3.45, 2.88, 2.35, 1.71, 1.47, 1.47], "Si198–H281": [3.63, 2.97, 2.4, 1.77, 1.51, 1.46, 1.46], "H281–H282": [0.74, 0.74, 0.75, 0.91, 1.48, 1.84, 1.85]}}, "r²SCAN": {"distance_along_it_angstrom": [0.0, 0.74, 1.61, 2.4, 3.16, 4.37, 5.46], "uncorrected_energy_eV": [0.0, 0.02, 0.15, 0.57, 1.24, -1.65, -1.97], "lengths_angstrom": {"Si172–Si198": [2.77, 2.78, 2.83, 2.96, 3.16, 3.56, 3.8], "Si172–H282": [4.13, 3.63, 3.13, 2.78, 2.35, 1.49, 1.47], "Si198–H281": [3.52, 3.1, 2.7, 2.28, 1.78, 1.47, 1.46], "H281–H282": [0.74, 0.74, 0.75, 0.76, 0.93, 1.81, 1.86]}}}, "hydrogen's_vibrations_in_r²SCAN": {"moving_atoms_with_all_others_held": ["H281", "H282"], "harmonic_modes_per_cm": {"start": [91, 147, 161, 282, 346, 4400], "top": ["976i", 559, 951, 1056, 1591, 2043], "end": [756, 774, 858, 911, 2271, 2330], "H₂ in the gas": [4437]}, "zero_point_energy_to_add_eV": {"barrier": {"H": 0.048, "D": 0.034}, "top_over_H₂_in_the_gas": {"H": 0.11, "D": 0.08}, "reverse_barrier": {"H": -0.105, "D": -0.075}, "reaction_energy": {"H": 0.153, "D": 0.108}}}, "rates": {"about": "Estimates as (kT/h) exp(−barrier/kT), with any zero-point term above, and with no entropy or tunnelling. They are for atoms that already lie as at that end, so the supply of a reactant isn't in them. A barrier under 0.15 eV has none, nor has a path with no top between its ends, or an end that is held or that lies over a dip. The isotope ratio is from the harmonic partition functions of the modes above. An error of 0.1 eV is a factor of 18 at 125 °C, and of 6 at 400 °C.", "forward at 125 °C": {"log10_per_second": {"HSE06": -3.5, "HISS": -3.8, "r²SCAN": -3.3, "r²SCAN+rVV10": -3.4, "RPBE": -5.8}, "spread_in_decades": 2.5, "rate_over_that_with_D_for_every_moving_H": 1.8}, "forward at 400 °C": {"log10_per_second": {"HSE06": 3.4, "HISS": 3.3, "r²SCAN": 3.6, "r²SCAN+rVV10": 3.5, "RPBE": 2.1}, "spread_in_decades": 1.5, "rate_over_that_with_D_for_every_moving_H": 1.9}, "reverse at 125 °C": {"log10_per_second": {"HSE06": -27.3, "HISS": -31.6, "r²SCAN": -26.4, "r²SCAN+rVV10": -25.9, "RPBE": -22.3}, "spread_in_decades": 9.3, "rate_over_that_with_D_for_every_moving_H": 2.6}, "reverse at 400 °C": {"log10_per_second": {"HSE06": -10.6, "HISS": -13.2, "r²SCAN": -10.1, "r²SCAN+rVV10": -9.8, "RPBE": -7.7}, "spread_in_decades": 5.5, "rate_over_that_with_D_for_every_moving_H": 1.9}}, "electrons_in_HSE06": {"gap of 4H-SiC, eV": 3.13, "start": {"iao_charges": {"H281": 0.01, "H282": -0.01, "Si198": 1.39, "Si172": 0.72}}, "top": {"iao_charges": {"H281": -0.03, "H282": 0.06, "Si198": 1.62, "Si172": 0.49}, "localised orbitals over the valence edge of 4H-SiC": [{"eV": 0.73, "spin": "both", "filling": 1.0, "largest_shares": {"Si172": 0.28, "H282": 0.17, "H281": 0.14, "C151": 0.06}}, {"eV": 3.88, "spin": "both", "filling": 0.0, "largest_shares": {"Si198": 0.08, "H282": 0.06, "Si172": 0.06, "H281": 0.06}}]}, "end": {"iao_charges": {"H281": -0.18, "H282": -0.12, "Si198": 1.56, "Si172": 0.9}}}, "ends_in_HSE06": {"start": [{"atom": "H281", "bonds_angstrom": {"H282": 0.744}}, {"atom": "H282", "bonds_angstrom": {"H281": 0.744}}, {"atom": "Si198", "bonds_angstrom": {"O243": 1.625, "O223": 1.631, "O265": 1.652}, "bond_angles_degrees": [98.3, 101.3, 110.1]}, {"atom": "Si172", "bonds_angstrom": {"C151": 1.893, "C156": 1.938, "C165": 1.967}, "bond_angles_degrees": [105.5, 106.0, 108.1]}], "end": [{"atom": "H281", "bonds_angstrom": {"Si198": 1.457}}, {"atom": "H282", "bonds_angstrom": {"Si172": 1.468}}, {"atom": "Si198", "bonds_angstrom": {"H281": 1.457, "O243": 1.608, "O223": 1.615, "O265": 1.631}, "bond_angles_degrees": [106.8, 107.3, 108.5, 108.6, 110.8, 114.6]}, {"atom": "Si172", "bonds_angstrom": {"H282": 1.468, "C151": 1.891, "C165": 1.893, "C156": 1.899}, "bond_angles_degrees": [105.2, 107.0, 109.1, 109.9, 111.4, 114.1]}]}, "near_atoms_in_HSE06_angstrom": {"start": {"H282": [-1.82, -0.32, 1.4], "H281": [-1.65, 0.05, 2.02], "Si198": [1.33, 0.68, 0.04], "Si172": [0.31, -0.43, -2.26], "O243": [2.05, -0.05, 1.31], "O261": [-0.92, 2.49, -0.99], "O265": [0.68, 1.97, 0.84], "O223": [2.45, 1.41, -0.89], "O221": [-3.17, 0.24, -0.79], "Si194": [0.03, 3.23, 0.08], "C151": [0.66, 1.24, -3.09], "C165": [-1.46, -0.98, -2.91], "H183": [-1.93, -2.81, -0.91], "O219": [0.61, -0.67, 3.44], "O264": [1.21, -3.24, -0.71], "Si166": [-0.72, 2.43, -2.6], "Si214": [2.01, 0.03, 2.93], "Si180": [-2.85, 0.21, -2.42], "C156": [1.57, -1.72, -2.96], "Si167": [2.41, 1.66, -2.51], "Si179": [-1.91, -2.77, -2.39], "O227": [-1.14, -2.85, 3.02], "Si174": [3.34, -1.29, -2.45], "Si171": [1.12, -3.45, -2.36], "Si203": [-4.52, 0.66, 0.03], "O277": [-4.15, 1.85, 1.04], "O250": [-3.07, 2.22, 3.37], "Si136": [0.65, 1.19, -4.97], "Si150": [-1.47, -1.02, -4.88], "Si141": [1.52, -1.76, -4.9]}, "top, those over 0.1 Å from the start": {"H282": [0.0, 0.0, 0.0], "H281": [-0.16, 0.27, 0.85], "Si198": [1.39, 0.94, 0.32], "O243": [2.19, 0.12, 1.43], "O261": [-0.67, 2.41, -0.92], "O265": [0.93, 2.33, 1.02], "O223": [2.34, 1.41, -0.88], "Si194": [0.11, 3.38, 0.11], "Si214": [2.06, 0.07, 3.05]}, "end, those over 0.1 Å from the start": {"H282": [0.14, -0.64, -1.04], "H281": [0.38, 0.33, 0.52], "Si198": [1.57, 1.17, 0.57], "Si172": [0.18, -0.57, -2.5], "O243": [2.57, 0.51, 1.64], "O261": [-0.58, 2.47, -0.87], "O265": [1.15, 2.65, 1.1], "O223": [2.31, 1.37, -0.85], "Si194": [0.19, 3.5, 0.13], "C165": [-1.56, -1.04, -3.07], "O219": [0.74, -0.54, 3.36], "O264": [1.3, -3.23, -0.81], "Si166": [-0.7, 2.4, -2.5], "Si214": [2.2, 0.18, 3.18], "C156": [1.53, -1.78, -3.07], "Si167": [2.33, 1.6, -2.47], "O227": [-1.01, -2.73, 3.02], "O277": [-4.15, 1.74, 1.06], "Si150": [-1.54, -1.06, -4.97]}}, "run_times": ["r²SCAN relaxation in our DFT code (280 atoms): 40 s on 16 vCPUs (AMD EPYC).", "r²SCAN single point with a search for lower states in our DFT code, 4 runs (279 to 281 atoms): 90 to 416 s each on 16 vCPUs (AMD EPYC, AMD EPYC 9755, Intel Xeon, Intel Xeon Platinum 8124M).", "sketches of the reaction's routes from a model of springs: 4 s on 2 vCPUs (AMD EPYC).", "searches for saddles and their ends with a learned potential, and not DFT (281 atoms): 34 s on one shared H100.", "r²SCAN single point in our DFT code, 3 runs (281 atoms): 33 to 124 s each on 16 vCPUs (AMD EPYC, Intel Xeon).", "r²SCAN relaxation of a reaction's end in our DFT code, 6 runs (281 atoms): 72 to 174 s each on 16 vCPUs (AMD EPYC, AMD EPYC 9755, Intel Xeon, Intel Xeon 6975P-C).", "search of the reaction's routes with the learned potential PET-MAD (281 atoms): 844 s on 16 vCPUs (AMD EPYC).", "r²SCAN elastic band in our DFT code (281 atoms): 784 s on 16 vCPUs (AMD EPYC).", "r²SCAN single point with a search for lower states in our DFT code (281 atoms): 11 s on one H100.", "r²SCAN relaxation of a reaction's end in our DFT code (279 atoms): 9 s on one H100.", "HSE06 relaxation in our DFT code (280 atoms): 263 s on 16 vCPUs (AMD EPYC).", "HSE06 single point with a search for lower states in our DFT code (280 atoms): 31 s on one H200.", "HSE06 relaxation of a reaction's end in our DFT code, 2 runs (281 atoms): 164 to 588 s each on 16 vCPUs (AMD EPYC, Intel Xeon).", "HSE06 elastic band in our DFT code (281 atoms): 3,569 s on 32 vCPUs (Intel Xeon).", "HSE06 single point with a search for lower states in our DFT code, 4 runs (279 to 281 atoms): 31 to 32 s each on one H100.", "HSE06 relaxation of a reaction's end in our DFT code (279 atoms): 26 s on one H100.", "HISS single point with a search for lower states in our DFT code, 4 runs (279 to 281 atoms): 49 to 72 s each on one H100.", "HISS single point with a search for lower states in our DFT code (280 atoms): 70 s on one H200.", "RPBE single point with a search for lower states in our DFT code (281 atoms): 10 s on one H100.", "RPBE single point with a search for lower states in our DFT code, 4 runs (279 to 281 atoms): 58 to 194 s each on 16 vCPUs (AMD EPYC, Intel Xeon).", "r²SCAN+rVV10 single point with a search for lower states in our DFT code, 4 runs (279 to 281 atoms): 153 to 1,015 s each on 16 vCPUs (AMD EPYC, Intel Xeon).", "r²SCAN+rVV10 single point with a search for lower states in our DFT code (281 atoms): 11 s on one H100.", "r²SCAN displacements of hydrogen in our DFT code, 3 runs (281 atoms): 247 to 489 s each on 16 vCPUs (AMD EPYC, Intel Xeon)."]}